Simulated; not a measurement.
{"formula": "ZrSe2", "space_group": "P-3m1", "property": "each d shell's own U and V, and the gap and moments with them", "method": {"name": "linear response for U and V in r²SCAN, starting from the crystal as relaxed in r²SCAN+rVV10", "program": "dft", "settings": {"element": "Zr"}, "run_in": "r²SCAN+U+V", "as_run": ["The DFT code calculated U and V by linear response in r²SCAN, without spin and with no atom moved, and repeated that until they were self-consistent."], "by_quantity": ["band gap: r²SCAN with its own U and V"], "in_general": "U, the repulsion within a d shell, and V, that with the ligands' p shells, come from their occupations' response to shifted levels, self-consistently in r²SCAN, on the ground state's structure and magnetic order. A U belongs to its functional and orbitals, here the 2+ ions'. Gaps missed measured ones by 0.4 eV on average in chlorides, bromides and chalcogenides, and 1 in oxides. MnF₂'s is over 3 eV too narrow. The DFT code calculates the states, their responses and each U and V. Our own scripts take means, gaps and orbitals' shares from its outputs, and the middle of any V that it gives only as a range.", "caveats": ["U and V are calculated, but the orbitals on which they act were chosen here partly for giving gaps nearer to some measured ones, perhaps including this crystal's."]}, "notes": ["The DFT code calculated U and V by linear response in r²SCAN, without spin and with no atom moved, and repeated that until they were self-consistent."], "structure": {"cell": {"a": 3.788, "c": 6.183}, "sites": [["Zr", "1a", 0, 0, 0], ["Se", "2d", "1/3", "2/3", 0.2537]], "relaxed_in": "r²SCAN+rVV10", "starting_structure": "a calculated one from the Materials Project"}, "values": {"mean_U_by_linear_response_in_r²SCAN_in_eV": 3.12, "mean_V_to_the_ligands_by_linear_response_in_r²SCAN_in_eV": 0.4, "band_gap_by_r²SCAN+U+V_in_eV": 1.33, "band_gap_by_r²SCAN+U_with_its_own_U_and_no_V_in_eV": 1.23, "largest_moment_of_an_atom_by_r²SCAN+U+V_in_μB": 0}, "notes_on_the_results": {"notes": ["U: Zr 3.12 eV. V: Zr–Se 0.40 eV at 2.69 Å.", "Raising the d levels of one Zr atom drives electrons out of its shell at 0.455 per eV with the potential held, and at 0.195 once the other electrons have responded. U is roughly the difference of those two rates' reciprocals.", "Occupations of the natural d orbitals, out of 1: Zr, 2.16 electrons, 0.35 × 2, 0.12 × 3 of each spin.", "Band gap: U and V give 1.33 eV, the same U alone gives 1.23 eV, and plain r²SCAN gives 0.57 eV.", "Within 0.3 eV of the k-mesh's band edges, the valence band is 98% Se p, and the conduction band 82% Zr d and 9% Se p. Here d is counted on the 2+ ions' orbitals."]}, "run_times": {"this_calculation": ["r²SCAN+U+V self-consistent Hubbard parameters by DFPT with ground states and bands (3 atoms, 24 k-points, 36-point q-mesh): 2.1 min on 4 vCPUs (Intel Xeon)."]}}